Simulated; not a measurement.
{"formula": "Y2RuAg", "space_group": "Fm-3m", "property": "Bader charges", "method": {"name": "r²SCAN, with Bader's analysis of the density", "program": "our DFT code", "known_error": "In our tests on over 100 crystals, our DFT code's and VASP's mean charges of an element differed by 0.01 e in the median, and by about 0.3 e at most, in perchlorates, where our DFT code's match a calculation with all the electrons."}, "notes": ["A Bader charge is not an oxidation state: in a salt it's usually smaller, and in an alloy it also counts how the atoms share the space.", "Our own script averages the atoms' charges, and gives any maximum of the density on a bond between two like atoms of a non-metal or metalloid to those atoms.", "Electrons between the atoms, as in an electride, count as an atom's unless the density has a maximum there."], "values": {"mean_charges_e": {"Y": 1.55, "Ru": -1.93, "Ag": -1.17}, "mean_basin_volumes_Å3": {"Y": 15.6, "Ru": 29.6, "Ag": 24.9}}, "structure": {"cell": {"a": 6.995}, "sites": [["Y", "8c", 0.25, 0.25, 0.25], ["Ru", "4a", 0, 0, 0], ["Ag", "4b", 0.5, 0.5, 0.5]], "relaxed_in": "r²SCAN", "starting_structure": "a calculated one from the Open Quantum Materials Database"}, "ground_state": {"method": "r²SCAN", "program": "our DFT code", "energy_above_hull_meV_per_atom": 58, "magnetic_order": "none"}, "notes_on_the_results": {"notes": ["The remaining notes are on the crystal's structure and ground state.", "The crystal lies 58 meV per atom above another structure of this formula, one from OQMD in space group P4/mmm."]}, "run_times": {"this_property": ["Our DFT code, r²SCAN single point with Bader charges (4 atoms, 14×14×14 k-mesh): 14 s on 4 vCPUs (Intel Xeon)."]}}